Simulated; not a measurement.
{"formula": "SrMg2Ag3", "space_group": "P6/mmm", "property": "electric field gradients and quadrupole couplings", "method": {"name": "r²SCAN", "program": "dft", "known_error": "In our tests on 74 crystals, 83 quadrupole couplings of various elements lay typically 10% from the measured ones, and within 25% four times in five, though small ones can be far off."}, "notes": ["The gradients are for atoms at rest. Vzz is the tensor's principal value of largest size. A coupling is the size of eQVzz/h, for the isotope's tabulated quadrupole moment Q (Stone, IAEA, INDC(NDS)-0833, 2021)."], "caution": "Some of these results are doubtful; see the notes after them.", "structure": {"cell": {"a": 5.953, "c": 4.452}, "sites": [["Sr", "1a", 0, 0, 0], ["Mg", "2c", "1/3", "2/3", 0], ["Ag", "3g", 0.5, 0, 0.5]], "relaxed_in": "r²SCAN", "starting_structure": "a calculated one from the Alexandria database"}, "values": {"sites": {"Sr": {"Vzz_1e21_V_per_m2": 2.11, "asymmetry": 0.0, "isotope": "87Sr", "quadrupole_coupling_size_MHz": 15.5, "highest_NQR_line_MHz": 2.59}, "Mg": {"Vzz_1e21_V_per_m2": -0.82, "asymmetry": 0.0, "Vzz_axis": "along c", "isotope": "25Mg", "quadrupole_coupling_size_MHz": 3.93, "highest_NQR_line_MHz": 1.18}, "Ag": {"Vzz_1e21_V_per_m2": -4.15, "asymmetry": 0.71}}}, "ground_state": {"method": "r²SCAN", "program": "dft", "energy_above_hull_meV_per_atom": 47, "magnetic_order": "none"}, "notes_on_the_results": {"notes": ["At Sr and Ag, a coarser mesh of k-points may change the gradient by up to a quarter, or by 0.04 × 10²¹ V/m² where it is small."]}, "run_times": {"this_property": ["r²SCAN single point with electric field gradients (6 atoms, 3,528 k-points): 12 s on 16 vCPUs (AMD EPYC).", "r²SCAN single point with electric field gradients (6 atoms, 1,694 k-points): 14 s on 4 vCPUs (AMD EPYC).", "Together these used 4.1 vCPU-minutes."]}}